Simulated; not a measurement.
{"material": "amorphous SiO₂/largely crystalline HfO₂ with an oxide layer of 75% Dy and 25% Rb", "family": "dipole layers between amorphous silica and largely crystalline hafnia", "design": {"dopant": "Rb", "codopant": "Dy", "share": 75}, "added_cations_1e14_per_cm2": {"Dy": 5.44, "Rb": 1.81}, "method": "Learned potentials made this structure. NEP89 quenched the two films, and PET-MAD relaxed them, and then, with every mass set to 25 u, melted the middle of the stack at 5000 K, held it at 3200 K for 4.5 ps, cooled it to 1400 K in 9 ps and then to 100 K, and relaxed it. r²SCAN in our DFT code at 500 eV (PAW, Γ point, dipole correction) then relaxed it for up to 12 steps, towards 0.12 eV/Å. Atoms tagged 0 stayed where the potentials put them, and those tagged 2 moved as one body. The undoped stacks' and crystalline oxides' values were calculated beforehand in our DFT code, with the same PAW files. A threshold shift is the vacuum step of a blank, which is the same stack with a layer of HfO₂, less this stack's. The learned potential is poor for open 4f shells, so it melted Y in place of Dy, and only the DFT relaxation tells the two apart. There Dy is trivalent, with its 4f electrons held in the core, so their levels are left out of the gap.", "check_against_measurements": "This method missed its check: for six elements, differences between mean shifts were 0.32 V off, where 0.25 was allowed and predicting no change gives 0.44. That supports a large change's direction, and not its size. The other quantities are unchecked. Measured with Dy alone, in other stacks: about −0.25 V from a 1 nm cap, of which an unknown share reached the interface (Van Elshocht et al., Journal of Vacuum Science and Technology B 27, 209, 2009). No measured shift was compared for Rb.", "limits": "There is no silicon channel, gate metal or fixed charge, and the layer was put at the interface by hand. The potentials have no explicit long-range electrostatics. PET-MAD's energies favour large dipoles more than r²SCAN's do, so it probably exaggerates differences between layers. The slab's free faces can set its gap. The melt's height is fixed by an assumed volume for each oxide, which the added thickness mostly repeats.", "note": "This is one small glass. Its step scatters from glass to glass by 0.6 to 1.2 V, depending on the layer, so only the mean of many is a prediction. A state's shares are as our DFT code divides it among the atoms, and another division would give other shares.", "caution": "Some of these results are doubtful; see the notes after them.", "zero_of_the_shifts": "The blank only adds HfO₂ to HfO₂, which should shift nothing, yet its vacuum step lies 0.26 ± 0.05 V from that of the stack with no layer, for an unknown cause. So the zero of these shifts is unsure by about that much, and those from the blank were mostly more negative than the measured ones.", "threshold_shift_of_all_cells_V": {"mean": -0.789, "standard_error": 0.092, "cells": 127, "mean_from_the_stack_with_no_layer": -0.521}, "r2SCAN": {"vacuum_step_hafnia_less_silica_eV": -0.061, "slab_gap_eV": 3.979, "highest_filled_state_shares": {"O": 0.94, "Si": 0.0, "Hf": 0.05, "Rb": 0.0, "Dy": 0.0}, "lowest_empty_state_shares": {"O": 0.69, "Si": 0.18, "Hf": 0.01, "Rb": 0.03, "Dy": 0.09}, "threshold_shift_V": -1.304, "largest_force_left_eV_per_angstrom": 0.098, "dopants": {"Dy": {"effective_coordination_number": 5.03, "oxygen_bond_angstrom": 2.252, "share_of_its_oxygens_on_Si": 0.54, "share_of_its_oxygens_on_Hf": 0.5}, "Rb": {"effective_coordination_number": 6.92, "oxygen_bond_angstrom": 2.966, "share_of_its_oxygens_on_Si": 0.81, "share_of_its_oxygens_on_Hf": 0.31}}, "Si_O_Si_bridges": 40, "oxygens_on_one_Si": 16, "O_O_bonds": 0}, "structure_from_the_learned_potentials": {"cell_angstrom": [10.5, 10.5, 29.0], "elements": "O O O O O Si Si O Si Si Si Si O O O O O O Si O O O Si O Si Si O Si Si O O O O O O Si O O O O Si O O O O Si Si Si O O O Si Si Si O O O O O O O Si O O O Si O O Si Si O O Hf O O O Hf Hf O O O O Hf O O Hf O O Hf O Hf O O O Hf O O O O O Hf Hf O O O O O O O Hf O O O O O O O Hf Hf Hf Hf O O O O O Hf O O Hf Hf O O Hf Hf O O Hf Hf O Hf Hf O O O Rb Dy Dy O O Dy O Dy O O O Dy Rb O O O Dy", "tags": "000111011101001011000011101100111010001100010100101011000010011110001111122112112121112111222211122221122222211211121122211122222212112112111221111111111111111111", "positions_angstrom": [[0.65, 7.372, 8.522], [7.923, 1.244, 8.75], [8.606, 9.774, 5.738], [5.037, 2.118, 11.69], [5.174, 10.112, 12.391], [7.961, 6.734, 9.89], [7.054, 9.508, 6.18], [5.769, 4.716, 11.908], [7.99, 2.834, 9.122], [7.246, 4.694, 17.368], [3.577, 5.791, 7.112], [4.705, 0.559, 11.208], [9.646, 9.429, 8.045], [1.666, 3.479, 5.186], [9.022, 7.969, 10.008], [0.365, 2.667, 7.284], [3.921, 3.9, 10.262], [2.265, 5.824, 11.225], [6.63, 6.561, 6.916], [2.725, 1.775, 6.807], [2.504, 6.864, 6.513], [7.392, 6.573, 8.36], [4.779, 1.297, 16.173], [3.104, 0.283, 10.859], [10.16, 2.571, 11.486], [6.426, 0.661, 8.488], [5.568, 0.394, 9.83], [9.425, 5.252, 11.968], [10.016, 9.482, 6.477], [9.395, 3.806, 5.413], [0.114, 4.088, 11.812], [8.729, 5.416, 10.469], [10.231, 6.37, 16.864], [0.58, 0.2, 6.294], [8.461, 4.737, 13.174], [1.262, 1.297, 7.297], [8.175, 3.65, 7.726], [7.003, 2.709, 5.486], [9.134, 2.74, 10.26], [4.593, 6.431, 10.304], [0.353, 3.848, 6.137], [1.536, 0.612, 8.725], [5.041, 6.431, 7.204], [6.039, 1.864, 15.34], [3.737, 4.37, 6.367], [5.527, 6.359, 11.637], [5.783, 1.675, 5.796], [3.136, 2.977, 5.802], [0.71, 9.401, 10.374], [4.432, 2.27, 5.069], [4.25, 10.306, 15.787], [7.929, 3.869, 6.139], [3.316, 5.433, 10.101], [1.586, 0.333, 10.299], [6.676, 9.743, 7.753], [6.801, 7.912, 6.01], [5.627, 1.62, 7.43], [6.175, 0.134, 5.354], [8.341, 3.7, 18.058], [0.434, 5.36, 6.754], [0.163, 8.031, 6.06], [10.311, 8.561, 9.239], [0.846, 1.531, 11.114], [9.499, 1.966, 12.866], [6.887, 7.085, 11.067], [0.928, 6.899, 6.966], [2.892, 5.455, 8.544], [7.207, 5.324, 6.029], [9.99, 1.494, 14.433], [5.359, 3.504, 10.883], [6.576, 3.292, 9.818], [4.933, 7.057, 12.934], [1.696, 0.31, 19.662], [1.549, 0.2, 21.918], [10.293, 8.305, 23.929], [5.001, 7.04, 18.418], [6.806, 7.972, 18.583], [3.296, 1.616, 22.402], [8.752, 8.73, 19.042], [6.882, 1.488, 20.276], [6.798, 0.247, 23.873], [1.45, 0.974, 17.817], [10.294, 6.865, 22.405], [3.659, 9.779, 19.141], [6.95, 8.801, 16.78], [8.586, 4.982, 19.856], [5.045, 7.98, 22.115], [6.423, 9.698, 19.481], [10.384, 7.718, 18.419], [4.954, 1.574, 17.816], [5.046, 9.453, 23.504], [8.557, 5.451, 21.919], [3.296, 0.247, 23.875], [8.542, 7.977, 22.117], [3.68, 3.654, 17.375], [3.256, 1.504, 20.303], [1.656, 6.45, 18.516], [6.792, 8.306, 23.931], [5.045, 2.731, 22.112], [6.797, 5.496, 23.874], [5.046, 4.202, 23.502], [1.614, 4.972, 19.816], [8.632, 0.632, 14.753], [10.298, 5.496, 23.879], [3.296, 5.498, 23.876], [3.296, 8.307, 23.929], [8.557, 0.2, 21.919], [1.548, 5.45, 21.92], [10.298, 0.245, 23.876], [1.776, 5.982, 16.439], [10.277, 1.085, 20.103], [8.546, 2.728, 22.116], [1.628, 4.062, 17.585], [10.142, 6.503, 20.15], [2.594, 7.887, 16.756], [1.545, 7.978, 22.118], [10.013, 6.666, 12.485], [3.189, 7.9, 18.742], [3.294, 6.867, 22.404], [6.793, 6.867, 22.405], [1.546, 9.452, 23.504], [8.73, 8.273, 14.742], [7.518, 4.817, 15.775], [9.761, 2.805, 15.388], [5.05, 0.204, 21.918], [10.298, 3.056, 23.926], [8.546, 9.451, 23.504], [6.794, 3.057, 23.928], [1.548, 2.728, 22.115], [1.548, 4.202, 23.504], [8.619, 9.66, 16.178], [3.298, 3.056, 23.928], [6.777, 6.808, 20.345], [5.248, 5.382, 19.817], [6.795, 1.618, 22.403], [10.396, 3.911, 19.718], [2.513, 8.764, 13.962], [8.549, 4.202, 23.503], [5.066, 0.706, 19.667], [10.438, 9.121, 16.819], [8.37, 0.213, 19.662], [10.297, 1.615, 22.402], [5.047, 5.452, 21.918], [3.329, 6.633, 20.354], [7.77, 6.079, 18.14], [8.24, 9.471, 12.316], [10.257, 2.523, 17.819], [1.643, 7.109, 12.836], [0.882, 0.775, 14.537], [1.096, 5.952, 14.563], [7.645, 3.04, 14.531], [3.507, 4.218, 19.419], [1.897, 9.972, 15.991], [8.726, 0.751, 17.783], [3.49, 2.279, 15.92], [5.678, 4.434, 17.778], [4.595, 8.903, 14.073], [2.701, 3.428, 13.566], [6.796, 4.243, 20.218], [1.298, 8.871, 19.296], [3.532, 5.107, 16.104], [9.269, 6.26, 14.856]]}, "structure_after_r2SCAN": {"cell_angstrom": [10.5, 10.5, 29.0], "elements": "O O O O O Si Si O Si Si Si Si O O O O O O Si O O O Si O Si Si O Si Si O O O O O O Si O O O O Si O O O O Si Si Si O O O Si Si Si O O O O O O O Si O O O Si O O Si Si O O Hf O O O Hf Hf O O O O Hf O O Hf O O Hf O Hf O O O Hf O O O O O Hf Hf O O O O O O O Hf O O O O O O O Hf Hf Hf Hf O O O O O Hf O O Hf Hf O O Hf Hf O O Hf Hf O Hf Hf O O O Rb Dy Dy O O Dy O Dy O O O Dy Rb O O O Dy", "tags": "000111011101001011000011101100111010001100010100101011000010011110001111122112112121112111222211122221122222211211121122211122222212112112111221111111111111111111", "positions_angstrom": [[0.65, 7.372, 8.522], [7.923, 1.244, 8.75], [8.606, 9.774, 5.738], [5.046, 2.025, 11.668], [5.231, 9.986, 12.363], [8.024, 6.704, 9.847], [7.054, 9.508, 6.18], [5.788, 4.582, 11.952], [8.034, 2.826, 9.1], [7.172, 4.84, 16.889], [3.577, 5.791, 7.112], [4.735, 0.456, 11.219], [9.646, 9.429, 8.045], [1.666, 3.479, 5.186], [8.992, 8.007, 9.966], [0.365, 2.667, 7.284], [3.988, 3.825, 10.194], [2.391, 5.811, 11.178], [6.63, 6.561, 6.916], [2.725, 1.775, 6.807], [2.504, 6.864, 6.513], [7.392, 6.573, 8.36], [4.736, 1.437, 15.753], [3.149, 0.184, 10.818], [10.251, 2.595, 11.319], [6.426, 0.661, 8.488], [5.594, 0.347, 9.824], [9.578, 5.264, 11.702], [10.016, 9.482, 6.477], [9.395, 3.806, 5.413], [0.261, 4.098, 11.617], [8.906, 5.39, 10.193], [10.208, 6.452, 16.444], [0.58, 0.2, 6.294], [8.55, 4.766, 12.836], [1.262, 1.297, 7.297], [8.175, 3.65, 7.726], [7.003, 2.709, 5.486], [9.324, 2.757, 10.033], [4.751, 6.297, 10.262], [0.353, 3.848, 6.137], [1.536, 0.612, 8.725], [5.041, 6.431, 7.204], [6.011, 1.948, 14.922], [3.737, 4.37, 6.367], [5.627, 6.237, 11.645], [5.783, 1.675, 5.796], [3.136, 2.977, 5.802], [0.753, 9.365, 10.36], [4.432, 2.27, 5.069], [4.194, 10.437, 15.505], [7.929, 3.869, 6.139], [3.422, 5.376, 10.066], [1.634, 0.3, 10.29], [6.676, 9.743, 7.753], [6.801, 7.912, 6.01], [5.627, 1.62, 7.43], [6.175, 0.134, 5.354], [8.285, 3.886, 17.594], [0.434, 5.36, 6.754], [0.163, 8.031, 6.06], [10.309, 8.56, 9.236], [0.936, 1.523, 11.08], [9.401, 2.044, 12.592], [7.014, 6.914, 11.094], [0.928, 6.899, 6.966], [2.892, 5.455, 8.544], [7.207, 5.324, 6.029], [9.942, 1.549, 14.133], [5.391, 3.407, 10.883], [6.657, 3.245, 9.872], [5.038, 6.969, 12.908], [1.648, 0.474, 19.165], [1.494, 0.406, 21.398], [10.238, 8.511, 23.408], [4.906, 7.176, 17.882], [6.674, 8.126, 18.016], [3.241, 1.822, 21.881], [8.632, 8.927, 18.223], [6.834, 1.658, 19.748], [6.742, 0.453, 23.353], [1.401, 1.145, 17.338], [10.239, 7.071, 21.884], [3.6, 9.949, 18.672], [6.666, 8.958, 16.18], [8.527, 5.199, 19.354], [4.99, 8.186, 21.594], [6.37, 9.847, 18.978], [10.342, 7.871, 17.899], [4.897, 1.789, 17.382], [4.99, 9.659, 22.983], [8.501, 5.657, 21.399], [3.24, 0.453, 23.354], [8.487, 8.183, 21.597], [3.646, 3.744, 16.955], [3.198, 1.69, 19.787], [1.608, 6.621, 18.067], [6.736, 8.512, 23.411], [4.99, 2.937, 21.591], [6.742, 5.702, 23.353], [4.991, 4.408, 22.982], [1.592, 5.11, 19.327], [8.616, 0.652, 14.435], [10.243, 5.702, 23.358], [3.241, 5.704, 23.356], [3.241, 8.513, 23.409], [8.502, 0.406, 21.399], [1.493, 5.656, 21.399], [10.243, 0.451, 23.356], [1.785, 6.098, 16.024], [10.213, 1.268, 19.57], [8.491, 2.934, 21.596], [1.605, 4.2, 17.197], [10.014, 6.761, 19.639], [2.629, 7.998, 16.291], [1.49, 8.184, 21.598], [10.071, 6.722, 12.163], [3.128, 8.071, 18.279], [3.239, 7.073, 21.883], [6.738, 7.073, 21.884], [1.491, 9.658, 22.984], [8.622, 8.316, 14.428], [7.45, 4.924, 15.297], [9.715, 2.858, 15.077], [4.995, 0.41, 21.398], [10.242, 3.262, 23.406], [8.491, 9.657, 22.983], [6.739, 3.263, 23.407], [1.493, 2.934, 21.594], [1.493, 4.408, 22.983], [8.527, 9.719, 15.857], [3.243, 3.262, 23.408], [6.719, 7.015, 19.809], [5.196, 5.553, 19.318], [6.74, 1.824, 21.883], [10.333, 4.124, 19.27], [2.628, 8.849, 13.688], [8.494, 4.408, 22.983], [5.007, 0.859, 19.204], [10.445, 9.249, 16.297], [8.282, 0.368, 19.161], [10.242, 1.821, 21.882], [4.992, 5.658, 21.397], [3.295, 6.803, 19.852], [7.665, 6.261, 17.595], [8.079, 9.596, 12.091], [10.19, 2.672, 17.429], [1.667, 7.315, 12.524], [0.853, 0.869, 14.096], [1.091, 6.102, 14.178], [7.608, 3.127, 14.123], [3.483, 4.363, 18.987], [1.891, 10.126, 15.553], [8.643, 0.936, 17.312], [3.447, 2.404, 15.465], [5.615, 4.573, 17.306], [4.71, 8.78, 14.133], [2.694, 3.612, 13.218], [6.752, 4.444, 19.735], [1.232, 9.044, 18.791], [3.502, 5.195, 15.668], [9.24, 6.337, 14.477]]}, "notes_on_the_results": {"known_limit": "Where our DFT code holds a lanthanide's 4f shell in the core, it uses pslibrary's PAW files with an added f projector. That projector was set by agreement with VASP, so a repeat in VASP isn't wholly independent. "}, "run_times": ["melt and quench of 2 cells with the learned potential PET-MAD, 64 runs (162 atoms): 2,013 to 7,165 s each on 4 vCPUs (AMD EPYC, Intel Xeon).", "r²SCAN relaxation in our DFT code, 127 runs (162 atoms): 134 to 1,082 s each on 16 vCPUs (AMD EPYC, Intel Xeon).", "HSE06 single point in our DFT code, 4 runs (162 atoms): 441 to 840 s each on 16 vCPUs (AMD EPYC, Intel Xeon)."]}